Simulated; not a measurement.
{"formula": "ZrTa2Rh", "space_group": "P4mm", "property": "relaxed structure and formation energy", "method": {"name": "r²SCAN", "program": "dft", "known_error": "On alloys and other crystals with few anions or none in our tests, it missed measured formation enthalpies by 0.05 eV per atom and volumes by 1.5% on average. Its competing phases and elements may have used any of our builds. Put on one zero, their energies agreed within 0.13 meV per atom in nine of ten, but about one magnetic run in fifty ended in another state."}, "notes": ["A learned potential took the relaxation's first steps, and DFT finished it. No distortion of lower symmetry was looked for, except any that an order of spins or orbitals brings, so the crystal may be unstable against one.", "The values with spin–orbit coupling rest on a further run, with no atom moved. All the others leave it out.", "The hull is built from a list of measured and predicted phases of these elements, in the same method. Most of those were relaxed by a learned potential and then loosely by DFT, which in a few left the potential's cell as it was.", "In our tests the cohesive energies of 22 transition metals missed by 0.4 eV per atom on average, and a compound carries its elements' errors in proportion.", "The states at the Fermi level are averaged over about 0.1 eV.", "A label such as Ta1 counts that element's sites, in the structure's order.", "The formation energy is relative to ω-Zr (lower in r²SCAN than its usual form), bcc Ta and fcc Rh.", "Our list of phases has no other structure of this formula, so none was compared."], "structure": {"cell": {"a": 3.259, "c": 6.71}, "sites": [["Zr", "1a", 0, 0, 0], ["Ta", "1a", 0, 0, 0.4855], ["Ta", "1b", 0.5, 0.5, 0.7304], ["Rh", "1b", 0.5, 0.5, 0.2544]], "relaxed_in": "r²SCAN", "before_relaxation": {"source": "a calculated one from the Alexandria database", "space_group": "P4mm", "cell": {"a": 3.284, "c": 6.714}, "sites": [["Zr", "1a", 0, 0, 0], ["Ta", "1a", 0, 0, 0.4877], ["Ta", "1b", 0.5, 0.5, 0.7312], ["Rh", "1b", 0.5, 0.5, 0.2552]]}}, "values": {"formation_energy_eV_per_atom": -0.334, "energy_above_hull_meV_per_atom": 107, "cohesive_energy_eV_per_atom": 7.09, "band_gap_eV": 0.0, "states_at_fermi_level_per_eV_per_atom": 0.56, "unenhanced_sommerfeld_coefficient_mJ_per_K2_per_mol_of_atoms": 1.31, "density_g_per_cm3": 12.95, "volume_Å3_per_atom": 17.82, "magnetic_order": "none", "formation_energy_with_spin_orbit_eV_per_atom": -0.337, "band_gap_with_spin_orbit_eV": 0.0, "states_at_fermi_level_with_spin_orbit_per_eV_per_atom": 0.56, "dimensions_of_bonding": 3, "is_polar": true, "nearest_neighbours_Å": {"Ta–Rh": 2.78, "Ta–Ta": 2.83, "Zr–Rh": 2.87}, "neighbours": {"Zr": "4 Rh at 2.87 Å, 6 Ta (4 at 2.93, 1 at 3.26 and 1 at 3.45 Å) and 4 Zr at 3.26 Å", "Ta1": "4 Rh at 2.78 Å, 8 Ta (4 at 2.83 and 4 at 3.26 Å) and 2 Zr at 3.26 and 3.45 Å", "Ta2": "8 Ta (4 at 2.83 and 4 at 3.26 Å), 4 Zr at 2.93 Å and 1 Rh at 3.19 Å", "Rh": "5 Ta (4 at 2.78 and 1 at 3.19 Å), 4 Zr at 2.87 Å and 4 Rh at 3.26 Å"}, "lowest_mixture_of_other_formulas": [{"formula": "ZrRh", "space_group": "Pnma", "share_of_atoms": 0.5, "formation_energy_eV_per_atom": -0.871, "structure_is_from": "the Materials Project"}, {"formula": "Ta", "space_group": "P-42_1m", "share_of_atoms": 0.5, "formation_energy_eV_per_atom": -0.01, "lies_below_the_elements_reference": true, "structure_is_from": "the Materials Project"}], "energy_above_that_mixture_meV_per_atom": 107}, "notes_on_the_results": {"notes": ["No lower state came from starting with parallel or opposed spins."]}, "run_times": {"relaxation_and_ground_state": ["The learned potential PET-MAD, first guess at the structure, which DFT may not use (4 atoms): 13 s on 4 vCPUs (AMD EPYC).", "r²SCAN single point, 11 runs: from 9 s (4 atoms, 486 k-points, light settings) to 41 s (8 atoms, 216 k-points, spin-polarised, light settings) on 4 vCPUs (Intel Xeon), summing to 3.5 min.", "r²SCAN relaxation (4 atoms, 512 k-points, 7 steps): 25 s on 4 vCPUs (Intel Xeon).", "r²SCAN relaxation (4 atoms, 2,800 k-points, 5 steps): 22 s on 16 vCPUs (Intel Xeon).", "r²SCAN single point with band energies (4 atoms, 576 k-points, bands at 269 k-points): 25 s on 4 vCPUs (Intel Xeon).", "r²SCAN single point with density of states (4 atoms, 2,000 k-points): 28 s on 4 vCPUs (Intel Xeon).", "r²SCAN+SOC single point with density of states (4 atoms, 2,000 k-points): 34 s on 16 vCPUs (Intel Xeon).", "Together these used 35 vCPU-minutes."]}}